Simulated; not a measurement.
{"property": "migration barrier of a dopant or an impurity", "host": "ZrSiO4", "host_structure": "zircon-type", "guest": "B", "defect": "interstitial B", "charge": -1, "unpaired_electrons": 0, "choice_of_charge": "A rough first look in r²SCAN tried the charges +3, +1 and −1. This one was taken as the lowest of those over part of the gap. It needn't be the stable one at a given Fermi level.", "definition": "The highest point of the lowest path that was found on which the guest can travel without end in at least one direction, counted from the defect's lowest form (a form is a relaxed local minimum), at a fixed charge and spin. As for diffusion in equilibrium, the path needn't pass through that form, though a guest that starts there has to get out of it first. The guest may take a host atom's site while that atom stays beside it (within 3.3 Å for the lowest form, unless the path has a lower one, and about 4.7 Å on the way, or 0.3 Å more in the larger cell). It leaves out the energy to form the defect, and any trapping at others.", "method": "Plane-wave PAW DFT in our DFT code, on the host's r²SCAN lattice, with the supercell fixed and all atoms free. Forms were relaxed from many starts and joined by climbing-image elastic bands, in r²SCAN at 420 eV, in 96 sites with one mean-value k-point. The search then went on from its low forms and hops in 324 sites with the Γ point. In all it took 129 relaxations and 88 bands in r²SCAN. r²SCAN's barrier is from single points on the deciding structures, at 520 eV with one mean-value k-point. HSE06's adds to each of those the change from r²SCAN to HSE06 in the 96-site cell, where both relaxed the forms and the bands. HSE06 had no search of its own. The barrier has no spin polarisation. Single points at 420 eV, with the searches' k-points, then tested the lowest form and the highest saddle against r²SCAN's triplet and, if that lay under 2.5 eV above, against a start with opposite spins. Warnings about magnetism can come from those. A charged cell has a uniform background, and no correction, which would nearly cancel in a barrier. There is no zero-point, thermal, spin–orbit or added dispersion term.", "known_errors": "Against measured barriers of interstitials, r²SCAN missed 13 in covalent semiconductors, mostly silicon, by 0.11 eV on average (at worst 0.75 too low); 5 of H, Li and He in TiO₂, SnO₂ and In₂O₃ by 0.42 eV on average (at worst 1.15 too low); and 10 loosely measured ones, most in nitrides, by 0.43 eV on average (at worst 1.15 too low). HSE06 did about as well. None was of a halogen or in HfO₂, ZrO₂ or Al₂O₃, and a measured barrier can include trapping or be along a harder direction. The search can miss a lower form or path. A second one, with other random starts and twice the effort, moved 3 of 97 barriers by over 0.1 eV. VASP, on the same structures, came within 0.02 eV of 18 r²SCAN barriers of closed-shell defects in hosts with a gap, on average, and 0.11 at worst.", "migration_barrier_eV": {"r2SCAN": 1.17, "HSE06": 1.27}, "r2SCAN_barrier_is_for_travel": "in all three dimensions", "directions": {"about": "These are r²SCAN's as relaxed, and those by extent count from form A. Directions and planes are in the conventional cell, and stand for their equivalents, which together may span more dimensions than one path does. All but the lowest had a lighter search, and so are upper bounds.", "r2SCAN_barriers_by_extent_of_travel_eV": {"in all three dimensions": 1.17}}, "path": {"about": "Structures and energies here are r²SCAN's as relaxed, before the final single points, and energies count from form A. A letter stands for all of a form's copies by symmetry, and a hop may be taken either way. Up to five of the lowest forms are listed, with those on the path. Other atoms than those named may lie well off their sites.", "forms": {"A": {"r2SCAN_energy_eV": 0.0, "is": "B 0.6 Å from a site of O, with a displaced O atom 1.3 Å from it. Nearest to the guest are 1 O at 1.33 Å and 1 Si at 1.87 Å."}, "B": {"r2SCAN_energy_eV": 0.3, "is": "B on a site of O, with a displaced O atom 1.3 Å from it. Nearest to the guest are 1 O at 1.31 Å and 1 Si at 1.87 Å."}, "C": {"r2SCAN_energy_eV": 0.32, "is": "B on a site of O, with a displaced O atom 1.3 Å from it. Nearest to the guest are 1 O at 1.32 Å and 1 Si at 1.88 Å."}, "D": {"r2SCAN_energy_eV": 0.39, "is": "B 0.8 Å from a site of O, with a displaced O atom 1.3 Å from it. Nearest to the guest are 1 O at 1.34 Å and 1 Si at 1.93 Å."}, "E": {"r2SCAN_energy_eV": 0.64, "is": "B on a site of O, with a displaced O atom 1.4 Å from it. Nearest to the guest are 1 O at 1.35 Å and 1 Si at 1.93 Å."}, "F": {"r2SCAN_energy_eV": 0.79, "is": "B between the sites. Nearest to the guest are 1 O at 1.44 Å and 1 Si at 2.02 Å."}, "G": {"r2SCAN_energy_eV": 0.87, "is": "B between the sites. Nearest to the guest are 2 O at 1.47 to 1.57 Å and 1 Si at 1.93 Å."}}, "hops": [{"hop": 1, "between": ["G", "A"], "largest_moves": "B by 1.4 Å", "r2SCAN_energies_along_it_eV": [0.87, 1.17, 1.01, 0.47, 0.07, 0.0, 0.01, 0.0], "is_the_highest": true}, {"hop": 2, "between": ["F", "G"], "largest_moves": "O by 0.7 Å and B by 0.6 Å", "r2SCAN_energies_along_it_eV": [0.79, 0.88, 1.03, 0.94, 0.87]}, {"hop": 3, "between": ["A", "F"], "largest_moves": "B by 1.4 Å", "r2SCAN_energies_along_it_eV": [0.0, 0.02, 0.06, 0.33, 0.73, 0.97, 0.79]}], "a_sequence_of_hops_that_repeats": [1, 2, 3], "at_the_highest_saddle": "Nearest to the guest are 1 O at 1.40 Å and 1 Si at 1.95 Å."}, "r2SCAN_as_relaxed_by_sites_in_the_supercell_eV": {"96": 1.1, "324": 1.17, "96, for the larger cell's form and saddle": 1.1}, "structures": {"about": "The cells are the host's r²SCAN ones. The atoms are those within 4.5 Å of the guest, in Å from it, as r²SCAN relaxed them. The saddle needn't lie beside the lowest form.", "space_group": "I4_1/amd (141)", "conventional_cell_ang": [[6.624, 0.0, 0.0], [0.0, 6.624, 0.0], [0.0, 0.0, 5.988]], "supercell_ang": [[-9.935, 9.935, 8.982], [9.935, -9.935, 8.982], [9.935, 9.935, -8.982]], "lowest_form": ["B 0.00 0.00 0.00", "O 0.03 0.54 1.22", "Si -1.73 0.08 -0.71", "Zr 2.05 0.15 0.82", "O 2.02 1.41 -1.05", "Si 1.85 0.11 -2.03", "O 2.26 -1.16 -1.11", "O -1.72 1.36 -1.73", "O -2.75 0.16 0.53", "O -1.88 -1.11 -1.81", "O 1.85 -1.93 1.35", "Zr -1.49 0.19 2.60", "O -0.27 -3.05 -0.15", "O 0.58 0.10 -3.07", "O -1.48 -1.90 2.04", "O 1.98 2.29 1.34", "O -0.27 3.36 -0.10", "O 0.37 0.03 3.46", "O -1.61 2.29 2.10", "Si -1.48 -3.11 0.95", "Zr 1.86 -3.13 -0.56", "Si -1.50 3.45 0.97", "Zr -1.53 0.14 -3.60", "Zr 1.85 3.46 -0.54", "O 0.62 -3.12 -2.47", "Zr -1.50 -3.16 -2.08", "O 4.10 0.16 0.55", "O -2.71 -3.15 -0.12", "O 2.99 0.14 2.90", "Zr -1.49 3.44 -2.05", "O 0.61 3.45 -2.45", "Si 1.83 -3.13 2.44", "O 3.03 0.20 -3.18", "O -2.71 3.47 -0.12", "Si 1.83 0.13 4.04"], "highest_saddle": ["B 0.00 0.00 0.00", "O 0.93 0.15 -1.04", "Si 0.95 -1.59 0.61", "O 0.16 2.07 0.75", "Zr -1.91 1.66 0.27", "O -2.66 -0.33 -0.10", "O -0.80 2.00 -1.68", "O -0.06 -2.10 1.78", "O -0.95 -1.37 -2.20", "Zr 1.33 2.09 -1.29", "O 1.17 -2.54 -0.71", "Si -2.21 -1.47 -1.15", "Si 1.33 1.89 1.84", "O -2.01 0.61 2.27", "O 2.34 -1.47 1.48", "Zr -2.12 -1.46 1.86", "Zr 1.18 -1.33 -2.65", "O 1.22 0.65 2.89", "O 2.54 1.89 0.76", "O -2.04 -2.68 -0.08", "O 1.37 0.72 -3.24", "Si -2.06 1.92 -2.69", "Zr 1.21 -1.50 3.44", "O -3.26 1.87 -1.61", "O 3.27 -1.38 -2.21", "O -0.87 -1.37 3.87", "O 3.39 1.93 -1.61", "O -2.03 3.07 2.26", "Si -2.05 1.85 3.32", "O -2.06 0.68 -3.75", "O -3.36 -1.56 -2.30", "O 1.26 4.10 -0.77", "O -2.02 3.95 -0.08", "O 1.33 3.09 2.94"]}, "warnings_in_any_run_including_those_set_aside": {"cutoff_below_recommended": "The cutoff of 420 eV is below the recommended 500 eV.", "changed_orbitals": "An atom's p, d or f electrons moved to other orbitals or atoms between two SCF runs.", "changed_spin": "The magnetic moment of an atom or the cell changed by 0.1 Bohr magnetons between two SCF runs.", "neb_electronic_states": "The barrier may be based on energies from two different electronic states.", "neb_end_point": "The last end point is at least 0.021 eV higher than another geometry on the same side of the energy maximum, so the barrier from this end point is underestimated.", "lost_moment": "An atom or the cell lost its initial magnetic moment."}, "run_times": ["a first look at one charge, with several r²SCAN relaxations side by side, in our DFT code (97 atoms): 325 s on 16 vCPUs (AMD EPYC).", "a stretch of the search, which is many r²SCAN relaxations and elastic bands, in our DFT code, 4 runs (97 to 325 atoms): 3,954 to 7,379 s each on 16 vCPUs (AMD EPYC).", "r²SCAN single point, in our DFT code, 2 runs (97 atoms): 17 to 20 s each on 16 vCPUs (AMD EPYC).", "r²SCAN single point, at the higher cutoff and on the finer mesh, in our DFT code, 6 runs (325 atoms): 74 to 112 s each on 16 vCPUs (AMD EPYC).", "relaxations in r²SCAN and then in HSE06, in our DFT code (97 atoms): 148 s on 16 vCPUs (AMD EPYC).", "elastic bands in r²SCAN and then in HSE06, with their ends' relaxations, in our DFT code, 5 runs (97 atoms): 391 to 737 s each on 16 vCPUs (AMD EPYC).", "HSE06 single point, in our DFT code (97 atoms): 70 s on 16 vCPUs (AMD EPYC).", "r²SCAN single points that test a closed shell against spin-polarised states, in our DFT code (325 atoms): 411 s on 16 vCPUs (AMD EPYC).", "r²SCAN and HSE06 single points that test a closed shell against spin-polarised states, in our DFT code, 2 runs (97 atoms): 357 to 394 s each on 16 vCPUs (AMD EPYC)."]}